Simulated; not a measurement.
{"step": "Si–H + H on an anion → bare Si + H₂, in a cell of charge +1", "site": "a dangling bond on Si, backed by three O", "place": "3.6 Å into the amorphous SiO₂ from interface 2, strained Si₀.₇₅Ge₀.₂₅(001) under SiO₂", "stack": "SiO₂ on strained Si₀.₇₅Ge₀.₂₅(001)", "series": ["the step X–H + H on an anion → bare X + H₂, in a cell of charge +1 (X is the site's own atom), at the dangling bonds in a stack of SiO₂ on strained Si₀.₇₅Ge₀.₂₅(001)", "X–H + H on an anion → bare X + H₂, in a cell of charge +1 (X is the site's own atom), at the dangling bond that H113 leaves in a stack of SiO₂ on Si(001) (model 3), and in stacks of the same bonding, by the channel's share of Ge"], "model": "The clean cell has 208 atoms and is 10.9 × 10.9 Å in the plane. It repeats 18 Å of Si₀.₇₅Ge₀.₂₅ and 12 Å of amorphous SiO₂, with no vacuum. In the plane the Si₀.₇₅Ge₀.₂₅ has r²SCAN's lattice constant of Si (a = 5.444 Å). The alloy is ordered, but its atoms that bond to the film's anions are all Si, and so are those that bear H. Its band edges are those of a 16-atom cell of another order, which in r²SCAN lay within 0.06 eV (about 10% of the gap) of the mean of six random 64-atom ones. The film is one small, fully bonded network of about 2.2 g/cm³, which stands in for the glass. The channel's atoms with one, two and three bonds to O number 2, 5 and 2 at interface 1, and 2, 5 and 0 at interface 2. The cell has the bonds of a model of SiO₂ on Si(001). That is one of 48 networks that were annealed by switching bonds under a model of springs, with six H atoms on chosen sorts of site. The learned potential PET-MAD relaxed the lowest, and r²SCAN chose among eight for a low energy, a clean gap, a small field in the channel and a usual density. The cell was aged until 47 anneals and pushes with PET-MAD proposed nothing that r²SCAN put 0.01 eV lower. r²SCAN then relaxed its atoms and its period. A real interface has many local structures, and this is only one. The disorder of so small a cell leaves a built-in field of about 0.5 V/nm in the film, in HSE06, which shifts its levels with depth. The alloy's order has two planes of pure Si and two of half Ge in turn, which a trend with depth will follow. The three planes beside interface 2 have no Ge.", "method": "Plane-wave PAW DFT in our DFT code, with waves that fade out about a cutoff of 510 eV and end at 561, the one k-point (¼, ¼, ¼) and 0.01 eV of Gaussian smearing. A model of springs sketched routes for this step, with its possible partners and the sides from which they meet. A learned potential followed those, and proposed 4 routes. The meta-GGA r²SCAN took a single point at each one's top, and relaxed the ends of the lowest 1, with all atoms free in a fixed lattice. It ran a climbing-image nudged elastic band of five inner images on 1 of them. The screened hybrid HSE06 then relaxed that route's ends and band again. The values in the double range-separated hybrid HISS are single points on HSE06's structures. A charge's periodic images are removed by this study's own solution of Komsa and Pasquarello's model for layered dielectrics. A band edge is the bulk's in the same functional, lined up by the potential in its layer. Every functional's start, top and end were solved with a search for lower electronic states. This is one step at one site of one model, and another mechanism can be lower. The energies have no vibrations, tunnelling or temperature.", "known_errors": "Against 10 measured activation energies of H₂'s reaction with dangling bonds and of the H's loss, with zero-point terms, HSE06 was 0.35 eV off on average (16% of their size). That missed our marks, but beat predicting no change between like cases. The others' mean misses were: HISS 0.36 eV (17%), r²SCAN 0.39 eV (18%). At the Si and Ge of a channel, its barriers counted from H₂ in the gas were on average 0.33 eV too low (21%), and its energies to free an H atom 0.48 eV too high (18%). Some of the measured barriers count from H₂ dissolved in the oxide, which could move that first error by 0.1 eV (6%) either way. Those are all in Si, SiGe, SiC or SiO₂, and no other material's, passivant's or step's energy was checked. In 162 cases drawn at random, a wider search from another seed found a top over 0.1 eV lower in r²SCAN for 11, by up to 1.05 eV (65% of its barrier). In 124 cases, VASP's r²SCAN barrier on the same structures differed by 0.01 eV on average (0.9%). A site alone was relaxed once from the clean stack's structure, with no search for lower forms. ", "conventions": "The reaction energy is the end's less the start's. Each is this route's own local minimum, with the reactants or the products side by side, and their lowest form can lie well under it. Atoms keep their numbers in the clean stack, but for added ones and the site's own H, which follow those, and z runs across the layers. Each near atom is given in one periodic image, so a bond may cross the cell's edge. An IAO charge is an atom's charge in our DFT code's intrinsic atomic orbitals. This thin cell's gap is wider than the bulk's, so it can hold a carrier on atoms that it would leave in a thick layer.", "bonds_in_HSE06": {"broken": ["Si112–H209", "O143–H210"], "formed": ["H209–H210"]}, "barrier_eV": {"HSE06": 0.75, "HISS": 0.85, "r²SCAN": 0.65}, "reverse_barrier_eV": {"HSE06": 0.34, "HISS": 0.43, "r²SCAN": 0.31}, "reaction_energy_eV": {"HSE06": 0.42, "HISS": 0.42, "r²SCAN": 0.34}, "eV over the neutral dangling bond alone, H₂ in the gas and a hole at the valence edge of Si₀.₇₅Ge₀.₂₅": {"start": {"HSE06": -0.49, "HISS": -0.69, "r²SCAN": -0.11}, "top": {"HSE06": 0.26, "HISS": 0.15, "r²SCAN": 0.54}, "end": {"HSE06": -0.08, "HISS": -0.28, "r²SCAN": 0.22}}, "agreement_of_the_functionals": {"spread_of_the_barrier": "0.20 eV, or 27% of HSE06's barrier", "all_give_the_reaction_energy_one_sign": true}, "paths": {"HSE06": {"distance_along_it_angstrom": [0.0, 0.63, 0.98, 1.41, 2.39, 2.85, 3.36], "uncorrected_energy_eV": [0.0, 0.05, 0.23, 0.76, 0.45, 0.43, 0.42], "lengths_angstrom": {"Si112–H209": [1.48, 1.49, 1.51, 1.69, 1.98, 2.0, 2.01], "O143–H210": [0.97, 0.98, 1.03, 1.44, 2.3, 2.61, 2.75], "H209–H210": [2.05, 1.67, 1.36, 0.91, 0.77, 0.77, 0.77]}}, "r²SCAN": {"distance_along_it_angstrom": [0.0, 0.54, 0.97, 1.45, 2.01, 2.49, 2.99], "uncorrected_energy_eV": [0.0, 0.02, 0.15, 0.66, 0.46, 0.37, 0.35], "lengths_angstrom": {"Si112–H209": [1.48, 1.49, 1.51, 1.69, 1.91, 1.99, 2.03], "O143–H210": [0.98, 0.98, 1.01, 1.45, 1.97, 2.32, 2.67], "H209–H210": [2.06, 1.78, 1.43, 0.91, 0.78, 0.77, 0.76]}}}, "hydrogen's_vibrations_in_r²SCAN": {"moving_atoms_with_all_others_held": ["H209", "H210"], "harmonic_modes_per_cm": {"start": [382, 829, 883, 1189, 2167, 3479], "top": ["339i", 565, 1057, 1133, 1545, 2224], "end": [98, 342, 379, 551, 867, 4115]}, "zero_point_energy_to_add_eV": {"barrier": {"H": -0.149, "D": -0.105}, "reverse_barrier": {"H": 0.011, "D": 0.008}, "reaction_energy": {"H": -0.16, "D": -0.113}}}, "rates": {"about": "Estimates as (kT/h) exp(−barrier/kT), with any zero-point term above, and with no entropy or tunnelling. They are for atoms that already lie as at that end, so the supply of a reactant isn't in them. A barrier under 0.15 eV has none, nor has a path with no top between its ends, or an end that is held or that lies over a dip. The isotope ratio is from the harmonic partition functions of the modes above. An error of 0.1 eV is a factor of 18 at 125 °C, and of 6 at 400 °C.", "forward at 125 °C": {"log10_per_second": {"HSE06": 5.3, "HISS": 4.0, "r²SCAN": 6.6}, "spread_in_decades": 2.6, "rate_over_that_with_D_for_every_moving_H": 4.1}, "forward at 400 °C": {"log10_per_second": {"HSE06": 8.6, "HISS": 7.9, "r²SCAN": 9.4}, "spread_in_decades": 1.5, "rate_over_that_with_D_for_every_moving_H": 2.5}, "reverse at 125 °C": {"log10_per_second": {"HSE06": 8.5, "HISS": 7.3, "r²SCAN": 8.9}, "spread_in_decades": 1.6, "rate_over_that_with_D_for_every_moving_H": 1.7}, "reverse at 400 °C": {"log10_per_second": {"HSE06": 10.5, "HISS": 9.8, "r²SCAN": 10.7}, "spread_in_decades": 0.9, "rate_over_that_with_D_for_every_moving_H": 1.8}}, "electrons_in_HSE06": {"gap of Si₀.₇₅Ge₀.₂₅, eV": 0.91, "start": {"iao_charges": {"H209": -0.21, "H210": 0.44, "Si112": 1.61, "O143": -0.75}}, "top": {"iao_charges": {"H209": -0.1, "H210": 0.25, "Si112": 1.78, "O143": -0.85}}, "end": {"iao_charges": {"H209": 0.08, "H210": 0.08, "Si112": 1.86, "O143": -0.93}}}, "ends_in_HSE06": {"start": [{"atom": "H209", "bonds_angstrom": {"Si112": 1.483}}, {"atom": "H210", "bonds_angstrom": {"O143": 0.973}}, {"atom": "Si112", "bonds_angstrom": {"H209": 1.483, "O199": 1.597, "O195": 1.601, "O151": 1.653}, "bond_angles_degrees": [104.6, 105.8, 108.9, 110.3, 113.0, 113.7]}, {"atom": "O143", "bonds_angstrom": {"H210": 0.973, "Si140": 1.785, "Si130": 1.802}, "bond_angles_degrees": [108.5, 112.6, 133.0]}], "end": [{"atom": "H209", "bonds_angstrom": {"H210": 0.767}}, {"atom": "H210", "bonds_angstrom": {"H209": 0.767}}, {"atom": "Si112", "bonds_angstrom": {"O195": 1.556, "O199": 1.556, "O151": 1.571}, "bond_angles_degrees": [115.6, 119.6, 122.7]}, {"atom": "O143", "bonds_angstrom": {"Si130": 1.621, "Si140": 1.648}, "bond_angles_degrees": [136.9]}]}, "near_atoms_in_HSE06_angstrom": {"start": {"H210": [0.67, -0.24, -0.46], "H209": [-1.12, 0.68, -0.06], "O143": [1.32, -0.91, -0.19], "Si112": [-1.92, -0.43, 0.51], "O151": [-0.81, -1.47, 1.15], "Si130": [0.44, -2.28, 0.58], "Si140": [2.96, -0.22, 0.05], "O195": [-2.63, -1.22, -0.68], "O199": [-2.96, 0.14, 1.59], "O170": [2.88, 0.33, 1.55], "O164": [0.04, -3.27, -0.6], "O202": [1.37, 2.5, 1.83], "O163": [3.19, 0.98, -0.97], "O161": [1.07, 0.36, 3.41], "Si120": [2.12, 1.3, 2.64], "O167": [1.43, -2.99, 1.6], "O159": [3.79, -1.55, -0.24], "O178": [-0.86, 3.68, 1.41], "Si121": [-3.41, -1.76, -1.99], "Si129": [-3.89, 0.94, 2.66], "O162": [-3.25, 3.73, 0.28], "Si142": [-1.98, 4.62, 0.73], "O160": [-2.62, -3.1, 3.38], "Si118": [4.54, -2.65, -1.22], "O153": [3.7, -2.9, -2.56]}, "top, those over 0.1 Å from the start": {"H210": [0.0, 0.0, 0.0], "H209": [-0.77, 0.48, 0.03], "O143": [1.17, -0.84, -0.02], "Si112": [-1.9, -0.62, 0.61], "O151": [-0.87, -1.68, 1.23], "Si140": [2.77, -0.23, 0.04], "O195": [-2.56, -1.11, -0.73], "O199": [-2.81, 0.22, 1.57], "O163": [3.08, 1.01, -0.95], "O159": [3.65, -1.52, -0.32], "O153": [3.8, -2.89, -2.61]}, "end, those over 0.1 Å from the start": {"H210": [-0.86, 0.64, -0.25], "H209": [-1.25, 1.1, 0.23], "Si112": [-2.05, -0.7, 0.67], "Si130": [0.56, -2.21, 0.51], "Si140": [2.84, -0.26, 0.02], "O159": [3.87, -1.48, -0.26]}}, "run_times": ["r²SCAN relaxation in our DFT code (208 atoms): 37 s on 16 vCPUs (AMD EPYC).", "r²SCAN single point with a search for lower states in our DFT code, 5 runs (207 to 209 atoms): 89 to 412 s each on 16 vCPUs (AMD EPYC, Intel Xeon).", "sketches of the reaction's routes from a model of springs: 2 s on 2 vCPUs (AMD EPYC).", "searches for saddles and their ends with a learned potential, and not DFT (209 atoms): 31 s on one shared H100.", "r²SCAN single point in our DFT code, 4 runs (209 atoms): 29 to 53 s each on 16 vCPUs (AMD EPYC, Intel Xeon).", "r²SCAN relaxation of a reaction's end in our DFT code, 3 runs (207 to 209 atoms): 72 to 81 s each on 16 vCPUs (AMD EPYC).", "r²SCAN elastic band in our DFT code (209 atoms): 507 s on 16 vCPUs (AMD EPYC).", "HSE06 relaxation in our DFT code (208 atoms): 221 s on 16 vCPUs (AMD EPYC).", "HSE06 single point with a search for lower states in our DFT code (208 atoms): 34 s on one H100.", "HSE06 relaxation of a reaction's end in our DFT code, 3 runs (207 to 209 atoms): 13 to 21 s each on one H200.", "HSE06 elastic band in our DFT code (209 atoms): 73 s on one H200.", "HSE06 single point with a search for lower states in our DFT code, 4 runs (207 to 209 atoms): 26 to 32 s each on one H200.", "HISS single point with a search for lower states in our DFT code, 5 runs (207 to 209 atoms): 42 to 65 s each on one H200.", "r²SCAN displacements of hydrogen in our DFT code, 3 runs (209 atoms): 178 to 338 s each on 16 vCPUs (AMD EPYC, Intel Xeon)."]}